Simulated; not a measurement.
{"formula": "Hg2SO4", "space_group": "P2/c", "property": "relaxed structure and ground state", "method": {"name": "optB88-vdW", "program": "VASP 6.6.1", "in_general": "The crystal is relaxed with density functional theory in VASP, a plane-wave PAW code, using optB88-vdW, a nonlocal van der Waals functional, with spin. DFT starts from a learned potential's guess (PET-MAD or PET-OMat) where that lies near the starting structure, and from the starting structure too where the guess goes far. A few collinear magnetic orders are tried wherever a moment survives, and the relaxation keeps the starting symmetry unless such an order lowers it. All this is at 0 K, for perfectly ordered crystals, without zero-point energy, spin–orbit coupling or a Hubbard U. VASP gives the energies, forces and stresses, and our own optimiser moves the atoms and the cell, with the stress corrected for the finite cutoff."}, "structure": {"cell": {"a": 6.33, "b": 4.465, "c": 8.529, "beta": 92.64}, "sites": [["Hg", "4g", 0.3102, 0.069, 0.0305], ["S", "2e", 0, 0.4403, 0.25], ["O", "4g", 0.0029, 0.2364, 0.1056], ["O", "4g", 0.1978, 0.385, 0.7612]], "relaxed_in": "optB88-vdW", "starting_structure": "a measured one from the Crystallography Open Database", "before_relaxation": {"space_group": "P2/c", "cell": {"a": 6.277, "b": 4.429, "c": 8.36, "beta": 91.7}, "sites": [["Hg", "4g", 0.3068, 0.0529, 0.0203], ["S", "2e", 0, 0.4326, 0.25], ["O", "4g", 0.0038, 0.228, 0.1058], ["O", "4g", 0.1943, 0.3901, 0.7586]]}}, "values": {"volume_Å3_per_atom": 17.2, "density_g_per_cm3": 6.86, "formation_energy_eV_per_atom": -0.991, "band_gap_eV": 1.96, "least_direct_gap_eV": 2.63, "magnetic_order": "none"}, "measured": ["Measured at 295 K: a = 6.277 Å, b = 4.429 Å, c = 8.360 Å and β = 91.70° (Weil, Acta Crystallographica E, 2014; COD 2239823). The relaxed volume is 3.6% larger. In the measured cell, the relaxed fractional coordinates put every atom within 0.12 Å of its measured place."], "notes_on_the_results": {"notes": ["Relaxed Hg₂SO₄: space group P2/c, 14 atoms in the primitive cell, 17.20 Å³ per atom, 6.86 g/cm³", "Neighbours: Hg has 3 O (1 at 2.21, 1 at 2.63 and 1 at 2.76 Å) and 1 Hg at 2.56 Å [HgO₃, with angles of 69, 75 and 83°; 1 more O at 2.93 Å]. S has 4 O (2 at 1.47 and 2 at 1.53 Å). O1 has 1 S at 1.53 Å and 2 Hg at 2.21 and 2.63 Å. O2 has 1 S at 1.47 Å and 1 Hg at 2.76 Å (S–O–Hg 121°).", "The strongest bonds, judged by their lengths, form chains, and the shortest contact between those is Hg–O at 2.63 Å.", "Formation energy: −0.991 eV per atom, from β-Hg (space group I4/mmm; optB88-vdW puts this form 26 meV per atom lower than α-Hg), orthorhombic S₈ (space group Fddd) and O₂ molecules.", "Magnetism: no moments survive from a start with parallel spins.", "Band gap (optB88-vdW): 1.96 eV, indirect, from the zone-boundary point k = (0.5, 0.5, 0) to the zone-boundary point k = (0.5, 0, 0). The least direct gap is 2.63 eV, at a point near k = (0.5, 0.06, 0). Here k is in the reciprocal axes of the conventional cell."]}, "run_times": {"this_calculation": ["VASP, optB88-vdW single point (14 atoms, 24 k-points, spin-polarised, light settings): 64 s on 16 vCPUs (AMD EPYC).", "The learned potential PET-OMat, finite-difference Hessian to precondition DFT's relaxation, 2 runs (14 atoms): 9 to 11 s each on 4 vCPUs (AMD EPYC).", "VASP, optB88-vdW relaxation, 2 runs (14 atoms): 4.8 min (24 k-points, 5 steps) and 5.0 min (90 k-points, 3 steps) on 16 vCPUs (AMD EPYC).", "VASP, optB88-vdW single point with band energies (14 atoms, 48 k-points, bands at 123 k-points): 2.9 min on 16 vCPUs (AMD EPYC).", "Together these used 3.7 vCPU-hours."]}}